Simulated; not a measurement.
{"formula": "CsSO3F", "space_group": "P2_1/c", "property": "band gap under pressure", "method": {"name": "r²SCAN, from cells of slightly less and more volume with the shape and atoms relaxed, at 0 K", "program": "dft", "known_error": "In our tests of r²SCAN on nine mostly stiff crystals without moments, the gap's dE/d ln V was on average 1.0 eV from the measured one and its dE/dP 7 meV per GPa, though a soft crystal's error per GPa can be many times that."}, "notes": ["The remaining notes are on the crystal's structure and ground state.", "The gap in r²SCAN is typically 20 to 30% too narrow, by our tests."], "caution": "The crystal's structure or ground state is in some doubt; see the notes after the results.", "structure": {"cell": {"a": 7.935, "b": 7.89, "c": 8.14, "beta": 118.2}, "sites": [["Cs", "4e", 0.2358, 0.1096, 0.2419], ["S", "4e", 0.2383, 0.5915, 0.2326], ["O", "4e", 0.0967, 0.7127, 0.1144], ["O", "4e", 0.1855, 0.0094, 0.8492], ["O", "4e", 0.336, 0.4997, 0.149], ["F", "4e", 0.4064, 0.7123, 0.3817]], "relaxed_in": "r²SCAN", "starting_structure": "a calculated one from the Materials Project"}, "values": {"gap_slope_with_pressure_meV_per_GPa": 186, "gap_slope_with_log_volume_eV": -3.16, "least_direct_gap_slope_with_log_volume_eV": -3.12, "hydrostatic_bulk_modulus_GPa": 17.0}, "ground_state": {"method": "r²SCAN", "program": "dft", "energy_above_hull_meV_per_atom": 0, "band_gap_eV": 6.28, "magnetic_order": "none"}, "notes_on_the_results": {"notes": ["With 2% less and more volume (steps of 0.02 in ln V), and the shape and atoms relaxed, the pressure changes by +0.36 and −0.32 GPa, which is a bulk modulus of 17.0 GPa. Each 1% of volume changes a by 0.19%, b by 0.32% and c by 0.32%, and the angles too.", "The r²SCAN gap changes by +64 meV when squeezed and by −62 meV when stretched, so dE/d ln V is −3.16 eV and dE/dP is 186.0 meV per GPa.", "The least direct gap changes by +64 meV when squeezed and by −61 meV when stretched, so its dE/d ln V is −3.12 eV and its dE/dP is 183.6 meV per GPa.", "The remaining notes are on the crystal's structure and ground state.", "The crystal's relaxation moved far from the starting structure."]}, "run_times": {"this_property": ["r²SCAN relaxation in a fixed cell, 9 runs (24 atoms, 90 k-points): from 20 s (2 steps) to 40 s (6 steps) on 16 vCPUs (AMD EPYC), summing to 4.3 min.", "r²SCAN single point with band energies, 3 runs (24 atoms, 3×3×3 k-mesh, bands at 38 k-points): 9 to 13 s each on 16 vCPUs (AMD EPYC), summing to 35 s.", "Together these used 79 vCPU-minutes."]}}